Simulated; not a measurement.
{"property": "charge levels of a point defect", "host": "germanium", "formula": "Ge", "space_group": "Fd-3m", "defect": "P on a site of Ge", "symbol": "P_Ge", "method": "The defects' values and the gaps are calculated by DFT, and not measured. The main ones are the hybrid HSE06's, with r²SCAN's beside them where those were obtained. The program is the DFT code, a plane-wave PAW code, at 420 eV, with one mean-value k-point in each supercell. In every functional the cell is held at r²SCAN's lattice, and the host's sites and the distances between them are r²SCAN's. At each charge r²SCAN relaxed many starts in the small cell (sites, bonds made or broken, spins and random moves), and the best of those in the main cell. HSE06 then relaxed the best few at the charges that might be stable, with further starts where a carrier might settle on one atom. In the main cell the lowest states' energies add r²SCAN's change from that k-point to a 2×2×2 mesh. Charged cells have Kumagai and Oba's correction (Phys. Rev. B 89, 195205), by our own code, with the static permittivity. Band edges are the perfect crystal's in the same functional, a hybrid's from a coarse mesh plus r²SCAN's change to a fine one, and they aren't shifted to the measured gap. As a check of the size, r²SCAN's lowest structures were relaxed again in the large cell. There is no spin–orbit coupling, dispersion term or vibrational energy. Each run's spin is collinear and fixed. Open shells with no net spin were tried only on dangling bonds in a covalent crystal, or where some moments had turned over by themselves. Holes on separate anions were mostly tried only with parallel spins, so their net spin is undecided.", "known_error": "Against 60 measured levels of pairs, most of them in Si and none a deep one in an oxide, this method's HSE06 missed by 0.09 eV on average and by at most 0.42, so close levels or spins may be in the wrong order, and 14 of the 60 came out metastable or at or beyond a band's edge. Against 18 measured binding energies HSE06 missed by 0.21 eV on average and by at most 0.74, nearly always binding too strongly. Other functionals' values weren't checked against measurements. Levels in wide-gap oxides and nitrides are probably less sure, since they move with the share of exact exchange. The large cell moved about 95% of r²SCAN's levels and bindings by 0.09 eV or less, though it tends to move a layered host's further. Searching 61 defects again, with three times the random moves, found a lower state in HSE06 for 5 of them, by 0.2 to 0.5 eV, and at 7 of 183 stable charges.", "definitions": "Each charge has the lowest sites, shape and spin that were found for it, so a level may join states on unlike sites. Levels are thermodynamic. Stable charges, structures and unlabelled values are HSE06's. A level at or just beyond an edge is of a localised state, and may lie inside the real gap, above all where HSE06's is too narrow. Another functional's values are for the same charges, from its own valence band, and may lie outside its own gap. They're left out where no such state was obtained in it, or its lowest isn't counted. A state isn't counted if a carrier has over 30% of its weight spread on the far half of the atoms, so shallow, hydrogen-like levels are missing, and such a donor or acceptor shows as charged across the gap. Nor is one in which the host breaks down at an extreme charge, by joining its anions with more holes than the parts bring or by further atoms leaving their sites, though most that have a milder charge's shape do count, as do most pairs with v_O at +2. Such states weren't searched in full. A state's energy is its cell's less the perfect cell's, with its electrons exchanged at the valence band's top and no reservoir for its atoms. Its nearest atoms are in Å from its middle. An atom's moment is the spin in its share of the cell, which can be a neighbour's dangling bond's. A small v is a vacancy.", "notes_with_values_in_HSE06_unless_they_name_another_method": [], "band_gap_eV": {"HSE06": 0.75, "r2SCAN": 0.35}, "stable_charges_in_HSE06": [1], "charge_transition_levels": [], "states": [{"method": "HSE06, with r²SCAN's change to the finer mesh in its energy", "charge": 1, "stable_for_fermi_levels_eV": [0.0, 0.75], "net_spin_μB": 0, "structure": "One P lies on a 4-fold site of Ge, with 4 Ge at 2.42 to 2.43 Å.", "energy_eV": {"HSE06": 3539.749}, "of_which_Kumagai_Oba_correction_eV": 0.058, "nearest_atoms": ["P 0.00 0.00 0.00", "Ge 1.40 1.40 1.40", "Ge -1.40 1.40 -1.40", "Ge 1.40 -1.40 -1.40", "Ge -1.40 -1.40 1.40"]}], "search": {"charges_tried": [-1, 0, 1, 2, 3], "r2SCAN_relaxations_in_the_small_cell": 268, "r2SCAN_relaxations_in_the_main_cell": 9, "HSE06_relaxations": 1}, "host_crystal": {"lattice": "relaxed in r²SCAN", "primitive_cell_Å": ["0.0000 2.8377 -2.8377", "-2.8373 -2.8377 0.0000", "0.0000 2.8377 2.8377"], "atoms_Å": ["Ge -2.1280 0.7094 -2.1283", "Ge -0.7093 2.1283 2.1283"], "static_permittivity_in_r2SCAN_xx_yy_zz": [17.6, 17.6, 17.6], "supercells": {"small": {"atoms": 64, "nearest_image_Å": 11.3}, "main": {"atoms": 216, "nearest_image_Å": 17.0, "matrix": [[3, 6, 3], [3, 0, 3], [3, 0, -3]], "k_point": [0.23, -0.23, -0.25]}, "large": {"atoms": 440, "nearest_image_Å": 23.7}}}, "run_times": ["search of many r²SCAN relaxations, four at a time, in the small cell, 5 runs (64 atoms): 449 to 2,868 s each on 16 vCPUs (AMD EPYC).", "r²SCAN relaxation, in the main cell: 79 s on 32 vCPUs (AMD EPYC).", "r²SCAN relaxation, in the main cell, 9 runs: 6 to 11 s each on one H100.", "HSE06 band edges, in the primitive cell (2 atoms): 10 s on 32 vCPUs (AMD EPYC).", "r²SCAN band edges, in the primitive cell, 2 runs (2 atoms): 6 to 20 s each on 32 vCPUs (AMD EPYC).", "HSE06 relaxation, in the main cell, 2 runs: 16 to 19 s each on one H100.", "r²SCAN single point, in the main cell on 2×2×2 k-points: 239 s on 32 vCPUs (AMD EPYC).", "r²SCAN single point, in the main cell on 2×2×2 k-points, 4 runs: 10 to 21 s each on one H100.", "r²SCAN single point, in the main cell: 5 s on one H100.", "r²SCAN relaxation, in the large cell, 2 runs: 14 to 17 s each on one H100."]}